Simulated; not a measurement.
{"subject": "A step of wet etching: the Si–N bond of Si(NH₂)₂(OH)–NHSiH₃, attacked in water by HCl, with 3 further water molecules", "context": "The cluster is a free molecule that stands for one site of silicon nitride, with no lattice to hold it. The etchant is met in hydrochloric acid and the SC-2 clean. Clusters and etchants are crossed systematically, so this needn't be a workable etch, and one step's rate isn't a film's etch rate.", "cluster_smiles": "N[Si:1](N)(O)[NH:2][SiH3]", "etchant_smiles": "[ClH:3]", "numbered_atoms": "1 is the centre, 2 leaves it, and 3 or an atom like it attacks. Protons on N, O, S and halogens are free to move, so the names are of the starting forms.", "total_charge": 0, "method": {"search": "A learned potential (OrbMol-v2), with a correction for the solvent that we fitted to DFT, searched at random for the complexes, intermediates and saddles, with protons passing directly or by way of the other molecules. It kept only paths on which the named etchant breaks the named bond, though a water may bind the centre too, and which leave the cluster's other bonds whole. So an attack by another of the molecules, on another bond or on a capping group may be faster. Most of that search ran on a quicker network that we taught to copy the potential, which then refined the lowest. All structures are closed shells, so no path by way of radicals, or of the solid's own electrons and holes, was searched.", "structures_and_vibrations": "B3LYP-D4 in PySCF, in a C-PCM continuum of water with SMD's radii (but at least 2 Å for metals), then converged the lowest candidates, followed each saddle downhill to both its ends by relaxations in short steps, and gave the vibrations, by differences of its forces. Its basis is def2-SVP on H to F, and def2-TZVP on heavier atoms without the main groups' f functions, with diffuse functions on N, chalcogens and halogens. Every structure, vibration and energy here is from DFT or beyond. ", "energies": "Final energies are single points by PySCF, in the def2-TZVPD basis with density fitting, in SMD's continuum of water at 25 °C, with SMD18's radii for Br and I and at least 2 Å for each metal. Elements past Kr have def2's scalar-relativistic core potentials, and there is no other relativity, no spin–orbit coupling and no counterpoise correction. The second continuum is C-PCM, with 1.2 times the van der Waals radii (1.32 Å for H, and at least 2.4 Å for metals) and no surface tensions. The values in a vacuum are on the same structures. There most ions with two or more negative charges don't bind their last electrons, which only the basis holds in. CCSD(T) is a composite estimate of its basis limit in a vacuum, with ωB97M-V's solvation energy added: Hartree–Fock in quadruple zeta, MP2's correlation extrapolated from triple and quadruple zeta (both by PySCF), and Psi4's DLPNO-CCSD(T) less its local MP2 in triple zeta, with its normal cut-offs, but for a tight one on pairs and looser ones on triples. The bases are jun-cc-pV(n+d)Z for H, B to F and Al to Cl, cc-pwCVnZ for the d block, and aug-cc-pwCVnZ less its highest diffuse shell for the heavier p block, with core potentials from Cu on. The d block's outer cores and the heavier p block's d shells are correlated, and other cores are frozen. On 14 small reactions of ours, the local approximation was 0.014 eV (0.6% of their mean size) from canonical CCSD(T) on average, and at most 0.04 eV (3%), and bound every complex a little too weakly.", "charges_and_bond_orders": "Charges, Wiberg's bond orders (both in intrinsic atomic orbitals) and frontier levels are ωB97M-V's in SMD. Atoms are numbered by their lines in that point's own structure, and angles are in degrees.", "free_energies": "A free energy adds to each method's energy the zero-point and thermal terms of a rigid rotor and harmonic oscillator, with Grimme's free-rotor entropy for soft modes, at 1 mol/L. Each state is the lowest arrangement that was found for it, with no symmetry number or entropy of conformers, so values are for one bond. Changes of conformer and of hydrogen bonds, the moves of protons away from an intermediate's centre or within the reactants' and products' complexes, and a metal's uptake of water are all taken to be fast.", "barriers_and_rates": "The barrier is the largest rise in free energy along the path, from the separate reactants, their complex, or any intermediate that is reached before that rise's top. B3LYP-D4, with estimated thermal terms, judges which minima off the path are so reached. But where such a minimum seemed deep enough to raise the barrier, and its way in lay within about 30 kJ/mol of that top, ωB97M-V at 25 °C settles it for all methods. Every method's barrier is along the path that is lowest by ωB97M-V, which needn't be its own lowest. Rates are Eyring's, with no tunnelling or recrossing. The continuum is that of pure water at 25 °C at every temperature, which is a rough stand-in for a hot or concentrated bath, and its own entropy is counted in the energy. Bringing molecules together costs a gas's entropy here, so a barrier from the separate reactants probably grows too fast with temperature, by roughly 15 kJ/mol in 100 K, and these rates give no reliable activation energy."}, "known_errors": "These calculations missed their check against measurements, in every method. On 31 measured rates of molecules in water, ωB97M-V's barriers are 13 kJ/mol (17%) off on average, which is over a hundredfold in rate. It orders 49 of 53 clearly different pairs of molecules' rates rightly, but its differences are about as far off as the measured ones are large. Against 19 etch rates of Si, Ge and their compounds, each taken as one site's barrier, it's 27 kJ/mol (30%) off, and orders only 16 of 21 clear pairs rightly, so it doesn't predict selectivities. Its 22 activation energies are 30 kJ/mol (51%) too low on average. No molecule tested an oxidation, fluoride's attack on Si, or any bond of Si or Ge but Si–O, and nothing tested HfO₂, ZrO₂, a low-k film or any III–V compound but AlN. For Si–N bonds, ωB97M-V's barriers are 38 kJ/mol (40%) too low on average against six etch rates of silicon nitride, and they wrongly make it faster than silica in dilute HF. In our own tests, three new searches in place of the one, with an earlier and less thorough way of following them up, moved 102 barriers by 4 kJ/mol (6%) on average, 13 of them by over 10, and by at most 26. Converging and vibrating the structures again in a triple-zeta basis on every atom moved 21 smaller cases' barriers by 1.2 kJ/mol (1.4%) on average, and by at most 4. The forces leave out the grid's response. Adding it, on a finer grid, moved 34 structures' free energies by 0.3 kJ/mol on average (0.4% of a typical barrier), and by at most 3.", "separate_reactants": {"about": "The zero of every level is the cluster alone at 1 mol/L, and the etchant together with its waters at 1 mol/L, each in the continuum. That leaves out the coming together of Cl⁻ and H₃O⁺ from a dilute bath, whose free energy is +22 kJ/mol by ωB97M-V at 1 mol/L, from three waters round each.", "cluster": {"centre": "Si2", "centre's_charge": 1.8, "centre's_neighbours": [{"atoms": "Si2–N5", "group": "NH(Si), which leaves", "length_ang": 1.723, "bond_order": 0.75, "charge": -1.21, "hydrogen_bonds_accepted": 0}, {"atoms": "Si2–N1", "group": "NH₂", "length_ang": 1.705, "bond_order": 0.84, "charge": -1.05, "hydrogen_bonds_accepted": 0, "angle_from_the_leaving_atom": 107}, {"atoms": "Si2–N3", "group": "NH₂", "length_ang": 1.713, "bond_order": 0.81, "charge": -1.06, "hydrogen_bonds_accepted": 0, "angle_from_the_leaving_atom": 121}, {"atoms": "Si2–O4", "group": "OH", "length_ang": 1.667, "bond_order": 0.7, "charge": -0.92, "hydrogen_bonds_accepted": 0, "angle_from_the_leaving_atom": 100}], "highest_filled_eV": -9.376, "lowest_empty_eV": 0.776}, "etchant_with_its_waters": {"molecules": "Cl⁻ + H₃O⁺ + 2 H₂O", "highest_filled_eV": -9.665}}, "mechanism": "associative: the centre takes a new group, and the bond breaks afterwards", "lowest_path_found": [{"point": "the reactants' complex", "molecules": "Si₂H₁₀N₃O⁺ + Cl⁻ + 3 H₂O", "free_energy_at_25_C_kJ_per_mol": {"ωB97M-V": -34.0, "PBE0-D3(BJ)": -37.3, "r²SCAN-D4": -34.0, "LC-ωPBE-D3(BJ)": -34.8, "CCSD(T)": -36.2, "ωB97M-V in C-PCM": -38.8}, "energy_without_thermal_terms_by_ωB97M-V_kJ_per_mol": -95.7, "centre": "Si2", "centre's_charge": 1.83, "centre's_neighbours": [{"atoms": "Si2–N5", "group": "NH(Si), which leaves", "length_ang": 1.693, "bond_order": 0.83, "charge": -1.21, "hydrogen_bonds_accepted": 0}, {"atoms": "Si2–N1", "group": "NH₂", "length_ang": 1.683, "bond_order": 0.88, "charge": -1.04, "hydrogen_bonds_accepted": 0, "angle_from_the_leaving_atom": 111}, {"atoms": "Si2–N3", "group": "NH₃", "length_ang": 1.852, "bond_order": 0.52, "charge": -0.8, "hydrogen_bonds_accepted": 0, "angle_from_the_leaving_atom": 103}, {"atoms": "Si2–O4", "group": "OH", "length_ang": 1.622, "bond_order": 0.81, "charge": -0.93, "hydrogen_bonds_accepted": 0, "angle_from_the_leaving_atom": 120}]}, {"point": "saddle 1", "what": "Between the two ends of its descents, Si2–O8 forms, H15 moves from O10 to O4, H21 moves from O8 to O9 and H26 moves from O9 to O10.", "unstable_mode_per_cm": "424i", "that_mode_mostly_changes": ["O8–H21", "O9–H21", "O10–H26"], "free_energy_at_25_C_kJ_per_mol": {"ωB97M-V": 27.6, "PBE0-D3(BJ)": 18.5, "r²SCAN-D4": 12.5, "LC-ωPBE-D3(BJ)": 20.2, "CCSD(T)": 30.9, "ωB97M-V in C-PCM": 27.4}, "energy_without_thermal_terms_by_ωB97M-V_kJ_per_mol": -38.0, "centre": "Si2", "centre's_charge": 1.76, "centre's_neighbours": [{"atoms": "Si2–N5", "group": "NH(Si), which leaves", "length_ang": 1.732, "bond_order": 0.77, "charge": -1.19, "hydrogen_bonds_accepted": 0}, {"atoms": "Si2–N1", "group": "NH₃", "length_ang": 2.025, "bond_order": 0.4, "charge": -0.77, "hydrogen_bonds_accepted": 0, "angle_from_the_leaving_atom": 89}, {"atoms": "Si2–N3", "group": "NH₃", "length_ang": 1.89, "bond_order": 0.5, "charge": -0.79, "hydrogen_bonds_accepted": 0, "angle_from_the_leaving_atom": 115}, {"atoms": "Si2–O4", "group": "O", "length_ang": 1.588, "bond_order": 0.99, "charge": -1.1, "hydrogen_bonds_accepted": 1, "angle_from_the_leaving_atom": 129}, {"atoms": "Si2–O8", "group": "OH", "length_ang": 1.83, "bond_order": 0.47, "charge": -0.8, "hydrogen_bonds_accepted": 1, "angle_from_the_leaving_atom": 91}], "other_changing_bonds": [{"atoms": "O4–H15", "length_ang": 1.423, "bond_order": 0.26}, {"atoms": "O8–H21", "length_ang": 1.275, "bond_order": 0.35}, {"atoms": "O9–H21", "length_ang": 1.144, "bond_order": 0.48}, {"atoms": "O9–H26", "length_ang": 1.059, "bond_order": 0.6}, {"atoms": "O10–H15", "length_ang": 1.064, "bond_order": 0.6}, {"atoms": "O10–H26", "length_ang": 1.444, "bond_order": 0.24}]}, {"point": "intermediate 1", "what": "an adduct", "molecules": "Si₂H₁₂N₃O₂⁺ + Cl⁻ + 2 H₂O", "free_energy_at_25_C_kJ_per_mol": {"ωB97M-V": -84.9, "PBE0-D3(BJ)": -82.5, "r²SCAN-D4": -84.1, "LC-ωPBE-D3(BJ)": -86.9, "CCSD(T)": -89.8, "ωB97M-V in C-PCM": -87.4}, "energy_without_thermal_terms_by_ωB97M-V_kJ_per_mol": -157.4, "centre": "Si2", "centre's_charge": 1.79, "centre's_neighbours": [{"atoms": "Si2–N5", "group": "NH(Si), which leaves", "length_ang": 1.732, "bond_order": 0.77, "charge": -1.19, "hydrogen_bonds_accepted": 0}, {"atoms": "Si2–N1", "group": "NH₃", "length_ang": 1.966, "bond_order": 0.44, "charge": -0.76, "hydrogen_bonds_accepted": 0, "angle_from_the_leaving_atom": 91}, {"atoms": "Si2–N3", "group": "NH₃", "length_ang": 1.993, "bond_order": 0.43, "charge": -0.76, "hydrogen_bonds_accepted": 0, "angle_from_the_leaving_atom": 92}, {"atoms": "Si2–O4", "group": "OH", "length_ang": 1.653, "bond_order": 0.74, "charge": -0.94, "hydrogen_bonds_accepted": 0, "angle_from_the_leaving_atom": 121}, {"atoms": "Si2–O8", "group": "OH", "length_ang": 1.663, "bond_order": 0.72, "charge": -0.94, "hydrogen_bonds_accepted": 0, "angle_from_the_leaving_atom": 120}]}, {"point": "saddle 2", "what": "Between the two ends of its descents, H21 moves from O9 to N5, H23 moves from O10 to O9 and H25 moves from N3 to O10.", "unstable_mode_per_cm": "704i", "that_mode_mostly_changes": ["O10–H23", "O9–H23"], "free_energy_at_25_C_kJ_per_mol": {"ωB97M-V": 6.3, "PBE0-D3(BJ)": -2.0, "r²SCAN-D4": -7.8, "LC-ωPBE-D3(BJ)": 1.4, "CCSD(T)": 10.1, "ωB97M-V in C-PCM": 5.8}, "energy_without_thermal_terms_by_ωB97M-V_kJ_per_mol": -62.2, "centre": "Si2", "centre's_charge": 1.77, "centre's_neighbours": [{"atoms": "Si2–N5", "group": "NH(Si), which leaves", "length_ang": 1.838, "bond_order": 0.59, "charge": -1.13, "hydrogen_bonds_accepted": 1}, {"atoms": "Si2–N1", "group": "NH₃", "length_ang": 2.099, "bond_order": 0.37, "charge": -0.77, "hydrogen_bonds_accepted": 0, "angle_from_the_leaving_atom": 177}, {"atoms": "Si2–N3", "group": "NH₂", "length_ang": 1.758, "bond_order": 0.72, "charge": -0.99, "hydrogen_bonds_accepted": 1, "angle_from_the_leaving_atom": 94}, {"atoms": "Si2–O4", "group": "OH", "length_ang": 1.67, "bond_order": 0.71, "charge": -0.93, "hydrogen_bonds_accepted": 0, "angle_from_the_leaving_atom": 91}, {"atoms": "Si2–O8", "group": "OH", "length_ang": 1.673, "bond_order": 0.72, "charge": -0.9, "hydrogen_bonds_accepted": 0, "angle_from_the_leaving_atom": 95}], "other_changing_bonds": [{"atoms": "N5–H21", "length_ang": 1.607, "bond_order": 0.21}, {"atoms": "O9–H21", "length_ang": 1.053, "bond_order": 0.63}, {"atoms": "O9–H23", "length_ang": 1.187, "bond_order": 0.44}, {"atoms": "O10–H23", "length_ang": 1.24, "bond_order": 0.4}, {"atoms": "O10–H25", "length_ang": 1.02, "bond_order": 0.68}]}, {"point": "intermediate 2", "what": "an adduct", "molecules": "Si₂H₁₂N₃O₂⁺ + Cl⁻ + 2 H₂O", "free_energy_at_25_C_kJ_per_mol": {"ωB97M-V": -53.3, "PBE0-D3(BJ)": -50.1, "r²SCAN-D4": -51.6, "LC-ωPBE-D3(BJ)": -55.8, "CCSD(T)": -54.9, "ωB97M-V in C-PCM": -57.8}, "energy_without_thermal_terms_by_ωB97M-V_kJ_per_mol": -131.4, "centre": "Si2", "centre's_charge": 1.79, "centre's_neighbours": [{"atoms": "Si2–N5", "group": "NH₂(Si), which leaves", "length_ang": 2.017, "bond_order": 0.41, "charge": -0.93, "hydrogen_bonds_accepted": 0}, {"atoms": "Si2–N1", "group": "NH₃", "length_ang": 1.961, "bond_order": 0.44, "charge": -0.76, "hydrogen_bonds_accepted": 0, "angle_from_the_leaving_atom": 180}, {"atoms": "Si2–N3", "group": "NH₂", "length_ang": 1.738, "bond_order": 0.77, "charge": -1.01, "hydrogen_bonds_accepted": 1, "angle_from_the_leaving_atom": 89}, {"atoms": "Si2–O4", "group": "OH", "length_ang": 1.655, "bond_order": 0.72, "charge": -0.94, "hydrogen_bonds_accepted": 0, "angle_from_the_leaving_atom": 91}, {"atoms": "Si2–O8", "group": "OH", "length_ang": 1.653, "bond_order": 0.75, "charge": -0.93, "hydrogen_bonds_accepted": 0, "angle_from_the_leaving_atom": 92}]}, {"point": "saddle 3", "what": "Between the two ends of its descents, Si2–Cl7 forms.", "unstable_mode_per_cm": "72i", "that_mode_mostly_changes": ["Si2–Cl7"], "free_energy_at_25_C_kJ_per_mol": {"ωB97M-V": 18.1, "PBE0-D3(BJ)": 24.9, "r²SCAN-D4": 23.9, "LC-ωPBE-D3(BJ)": 17.0, "CCSD(T)": 20.9, "ωB97M-V in C-PCM": 21.3}, "energy_without_thermal_terms_by_ωB97M-V_kJ_per_mol": -63.4, "centre": "Si2", "centre's_charge": 1.71, "centre's_neighbours": [{"atoms": "Si2–N5", "group": "NH₂(Si), which leaves", "length_ang": 2.033, "bond_order": 0.41, "charge": -0.93, "hydrogen_bonds_accepted": 0}, {"atoms": "Si2–N1", "group": "NH₂", "length_ang": 1.766, "bond_order": 0.74, "charge": -0.98, "hydrogen_bonds_accepted": 1, "angle_from_the_leaving_atom": 87}, {"atoms": "Si2–N3", "group": "NH₃", "length_ang": 1.904, "bond_order": 0.48, "charge": -0.76, "hydrogen_bonds_accepted": 0, "angle_from_the_leaving_atom": 89}, {"atoms": "Si2–O4", "group": "OH", "length_ang": 1.708, "bond_order": 0.65, "charge": -0.91, "hydrogen_bonds_accepted": 0, "angle_from_the_leaving_atom": 86}, {"atoms": "Si2–Cl7", "group": "Cl", "length_ang": 2.77, "bond_order": 0.26, "charge": -0.76, "hydrogen_bonds_accepted": 0, "angle_from_the_leaving_atom": 81}, {"atoms": "Si2–O8", "group": "OH", "length_ang": 1.719, "bond_order": 0.64, "charge": -0.89, "hydrogen_bonds_accepted": 1, "angle_from_the_leaving_atom": 174}]}, {"point": "intermediate 3", "what": "an adduct", "molecules": "Si₂H₁₂N₃O₂Cl + 2 H₂O", "free_energy_at_25_C_kJ_per_mol": {"ωB97M-V": 3.6, "PBE0-D3(BJ)": 9.0, "r²SCAN-D4": 8.3, "LC-ωPBE-D3(BJ)": 0.3, "CCSD(T)": 3.1, "ωB97M-V in C-PCM": 8.6}, "energy_without_thermal_terms_by_ωB97M-V_kJ_per_mol": -75.4, "centre": "Si2", "centre's_charge": 1.67, "centre's_neighbours": [{"atoms": "Si2–N5", "group": "NH₂(Si), which leaves", "length_ang": 2.025, "bond_order": 0.41, "charge": -0.92, "hydrogen_bonds_accepted": 0}, {"atoms": "Si2–N1", "group": "NH₃", "length_ang": 1.961, "bond_order": 0.45, "charge": -0.74, "hydrogen_bonds_accepted": 0, "angle_from_the_leaving_atom": 171}, {"atoms": "Si2–N3", "group": "NH₂", "length_ang": 1.8, "bond_order": 0.68, "charge": -0.98, "hydrogen_bonds_accepted": 1, "angle_from_the_leaving_atom": 91}, {"atoms": "Si2–O4", "group": "OH", "length_ang": 1.721, "bond_order": 0.64, "charge": -0.94, "hydrogen_bonds_accepted": 0, "angle_from_the_leaving_atom": 88}, {"atoms": "Si2–Cl7", "group": "Cl", "length_ang": 2.46, "bond_order": 0.44, "charge": -0.64, "hydrogen_bonds_accepted": 0, "angle_from_the_leaving_atom": 86}, {"atoms": "Si2–O8", "group": "OH", "length_ang": 1.716, "bond_order": 0.6, "charge": -0.89, "hydrogen_bonds_accepted": 1, "angle_from_the_leaving_atom": 94}]}, {"point": "saddle 4", "what": "Between the two ends of its descents, Si2–N5 breaks and Si2–Cl7 breaks.", "unstable_mode_per_cm": "111i", "that_mode_mostly_changes": ["Si2–N5"], "free_energy_at_25_C_kJ_per_mol": {"ωB97M-V": 13.6, "PBE0-D3(BJ)": 20.9, "r²SCAN-D4": 18.6, "LC-ωPBE-D3(BJ)": 14.6, "CCSD(T)": 15.9, "ωB97M-V in C-PCM": 15.2}, "energy_without_thermal_terms_by_ωB97M-V_kJ_per_mol": -57.0, "centre": "Si2", "centre's_charge": 1.69, "centre's_neighbours": [{"atoms": "Si2–N5", "group": "NH₂(Si), which leaves", "length_ang": 2.56, "bond_order": 0.17, "charge": -0.98, "hydrogen_bonds_accepted": 0}, {"atoms": "Si2–N1", "group": "NH₂", "length_ang": 1.764, "bond_order": 0.71, "charge": -1.0, "hydrogen_bonds_accepted": 1, "angle_from_the_leaving_atom": 178}, {"atoms": "Si2–N3", "group": "NH₃", "length_ang": 1.923, "bond_order": 0.47, "charge": -0.75, "hydrogen_bonds_accepted": 0, "angle_from_the_leaving_atom": 80}, {"atoms": "Si2–O4", "group": "OH", "length_ang": 1.7, "bond_order": 0.66, "charge": -0.89, "hydrogen_bonds_accepted": 1, "angle_from_the_leaving_atom": 79}, {"atoms": "Si2–Cl7", "group": "Cl", "length_ang": 2.378, "bond_order": 0.51, "charge": -0.59, "hydrogen_bonds_accepted": 0, "angle_from_the_leaving_atom": 82}, {"atoms": "Si2–O8", "group": "OH", "length_ang": 1.69, "bond_order": 0.68, "charge": -0.9, "hydrogen_bonds_accepted": 0, "angle_from_the_leaving_atom": 81}]}, {"point": "the products' complex", "molecules": "SiH₇N₂O₂Cl + SiH₅N + 2 H₂O", "free_energy_at_25_C_kJ_per_mol": {"ωB97M-V": -43.8, "PBE0-D3(BJ)": -41.5, "r²SCAN-D4": -41.3, "LC-ωPBE-D3(BJ)": -43.8, "CCSD(T)": -45.5, "ωB97M-V in C-PCM": -44.6}, "energy_without_thermal_terms_by_ωB97M-V_kJ_per_mol": -110.6, "centre": "Si2", "centre's_charge": 1.73, "centre's_neighbours": [{"atoms": "Si2–N5", "group": "NH₂(Si), which leaves", "length_ang": 3.926, "bond_order": 0, "charge": -1.01, "hydrogen_bonds_accepted": 1}, {"atoms": "Si2–N1", "group": "NH₂", "length_ang": 1.713, "bond_order": 0.81, "charge": -1.03, "hydrogen_bonds_accepted": 1}, {"atoms": "Si2–N3", "group": "NH₃", "length_ang": 1.904, "bond_order": 0.48, "charge": -0.78, "hydrogen_bonds_accepted": 0}, {"atoms": "Si2–O4", "group": "OH", "length_ang": 1.661, "bond_order": 0.73, "charge": -0.91, "hydrogen_bonds_accepted": 0}, {"atoms": "Si2–Cl7", "group": "Cl", "length_ang": 2.426, "bond_order": 0.47, "charge": -0.62, "hydrogen_bonds_accepted": 0}, {"atoms": "Si2–O8", "group": "OH", "length_ang": 1.669, "bond_order": 0.69, "charge": -0.88, "hydrogen_bonds_accepted": 1}]}], "another_path": {"mechanism": "associative: the centre takes a new group, and the bond breaks afterwards", "points": ["the reactants' complex", "saddle 1", "intermediate 1", "saddle 2", "intermediate 2", {"point": "saddle 5", "what": "Between the two ends of its descents, Si2–Cl7 forms and H14 moves from O9 to N3.", "unstable_mode_per_cm": "867i", "that_mode_mostly_changes": ["O9–H14", "N3–H14"], "free_energy_at_25_C_kJ_per_mol": {"ωB97M-V": 17.3, "PBE0-D3(BJ)": 15.3, "r²SCAN-D4": 12.2, "LC-ωPBE-D3(BJ)": 8.6, "CCSD(T)": 18.1, "ωB97M-V in C-PCM": 22.8}, "energy_without_thermal_terms_by_ωB97M-V_kJ_per_mol": -51.7, "note": "By ωB97M-V, with the thermal terms, it lies under a neighbouring minimum, and so is no barrier from that side.", "centre": "Si2", "centre's_charge": 1.69, "centre's_neighbours": [{"atoms": "Si2–N5", "group": "NH₂(Si), which leaves", "length_ang": 1.989, "bond_order": 0.44, "charge": -0.92, "hydrogen_bonds_accepted": 0}, {"atoms": "Si2–N1", "group": "NH₃", "length_ang": 1.942, "bond_order": 0.47, "charge": -0.76, "hydrogen_bonds_accepted": 0, "angle_from_the_leaving_atom": 171}, {"atoms": "Si2–N3", "group": "NH₃", "length_ang": 1.856, "bond_order": 0.59, "charge": -0.85, "hydrogen_bonds_accepted": 0, "angle_from_the_leaving_atom": 89}, {"atoms": "Si2–O4", "group": "OH", "length_ang": 1.712, "bond_order": 0.63, "charge": -0.91, "hydrogen_bonds_accepted": 0, "angle_from_the_leaving_atom": 89}, {"atoms": "Si2–Cl7", "group": "Cl", "length_ang": 2.479, "bond_order": 0.42, "charge": -0.61, "hydrogen_bonds_accepted": 1, "angle_from_the_leaving_atom": 85}, {"atoms": "Si2–O8", "group": "OH", "length_ang": 1.695, "bond_order": 0.64, "charge": -0.94, "hydrogen_bonds_accepted": 0, "angle_from_the_leaving_atom": 94}], "other_changing_bonds": [{"atoms": "N3–H14", "length_ang": 1.235, "bond_order": 0.49}, {"atoms": "O9–H14", "length_ang": 1.281, "bond_order": 0.38}]}, {"point": "intermediate 4", "what": "an adduct", "molecules": "Si₂H₁₃N₃O₂Cl⁺ + OH⁻ + H₂O", "free_energy_at_25_C_kJ_per_mol": {"ωB97M-V": 20.3, "PBE0-D3(BJ)": 20.3, "r²SCAN-D4": 17.3, "LC-ωPBE-D3(BJ)": 13.0, "CCSD(T)": 21.8, "ωB97M-V in C-PCM": 24.3}, "energy_without_thermal_terms_by_ωB97M-V_kJ_per_mol": -60.0, "centre": "Si2", "centre's_charge": 1.68, "centre's_neighbours": [{"atoms": "Si2–N5", "group": "NH₂(Si), which leaves", "length_ang": 1.947, "bond_order": 0.47, "charge": -0.93, "hydrogen_bonds_accepted": 0}, {"atoms": "Si2–N1", "group": "NH₃", "length_ang": 1.954, "bond_order": 0.46, "charge": -0.75, "hydrogen_bonds_accepted": 0, "angle_from_the_leaving_atom": 170}, {"atoms": "Si2–N3", "group": "NH₃", "length_ang": 1.934, "bond_order": 0.51, "charge": -0.77, "hydrogen_bonds_accepted": 0, "angle_from_the_leaving_atom": 87}, {"atoms": "Si2–O4", "group": "OH", "length_ang": 1.671, "bond_order": 0.68, "charge": -0.99, "hydrogen_bonds_accepted": 0, "angle_from_the_leaving_atom": 95}, {"atoms": "Si2–Cl7", "group": "Cl", "length_ang": 2.477, "bond_order": 0.43, "charge": -0.64, "hydrogen_bonds_accepted": 0, "angle_from_the_leaving_atom": 86}, {"atoms": "Si2–O8", "group": "OH", "length_ang": 1.703, "bond_order": 0.64, "charge": -0.91, "hydrogen_bonds_accepted": 0, "angle_from_the_leaving_atom": 93}]}, {"point": "saddle 6", "what": "Between the two ends of its descents, H14 moves from N3 to O9.", "unstable_mode_per_cm": "892i", "that_mode_mostly_changes": ["O9–H14", "N3–H14"], "free_energy_at_25_C_kJ_per_mol": {"ωB97M-V": 20.4, "PBE0-D3(BJ)": 18.4, "r²SCAN-D4": 15.3, "LC-ωPBE-D3(BJ)": 11.0, "CCSD(T)": 21.2, "ωB97M-V in C-PCM": 25.4}, "energy_without_thermal_terms_by_ωB97M-V_kJ_per_mol": -52.7, "centre": "Si2", "centre's_charge": 1.66, "centre's_neighbours": [{"atoms": "Si2–N5", "group": "NH₂(Si), which leaves", "length_ang": 1.999, "bond_order": 0.43, "charge": -0.92, "hydrogen_bonds_accepted": 0}, {"atoms": "Si2–N1", "group": "NH₃", "length_ang": 1.945, "bond_order": 0.47, "charge": -0.76, "hydrogen_bonds_accepted": 0, "angle_from_the_leaving_atom": 172}, {"atoms": "Si2–N3", "group": "NH₃", "length_ang": 1.863, "bond_order": 0.58, "charge": -0.85, "hydrogen_bonds_accepted": 0, "angle_from_the_leaving_atom": 89}, {"atoms": "Si2–O4", "group": "OH", "length_ang": 1.714, "bond_order": 0.64, "charge": -0.94, "hydrogen_bonds_accepted": 0, "angle_from_the_leaving_atom": 89}, {"atoms": "Si2–Cl7", "group": "Cl", "length_ang": 2.39, "bond_order": 0.5, "charge": -0.6, "hydrogen_bonds_accepted": 0, "angle_from_the_leaving_atom": 86}, {"atoms": "Si2–O8", "group": "OH", "length_ang": 1.716, "bond_order": 0.59, "charge": -0.9, "hydrogen_bonds_accepted": 1, "angle_from_the_leaving_atom": 94}], "other_changing_bonds": [{"atoms": "N3–H14", "length_ang": 1.238, "bond_order": 0.49}, {"atoms": "O9–H14", "length_ang": 1.279, "bond_order": 0.38}]}, "intermediate 3", "saddle 4", "the products' complex"]}, "net_reaction": {"about": "That bond's reaction with the neutral reagent, between separate molecules in the continuum with no explicit water, each at 1 mol/L but for water, which is pure. Against eight measured equilibria, ωB97M-V's net reactions are 28 kJ/mol (109%) too favourable for the four in which HF replaces a borate's OH, and 6 (47%) off on average for the rest.", "smiles": "Cl + N[Si](N)(O)N[SiH3] >> N[SiH3] + N[Si](N)(O)Cl", "free_energy_at_25_C_kJ_per_mol": {"ωB97M-V": -40.3, "PBE0-D3(BJ)": -43.1, "r²SCAN-D4": -43.0, "LC-ωPBE-D3(BJ)": -38.7, "CCSD(T)": -38.0, "ωB97M-V in C-PCM": -37.7}, "energy_without_thermal_terms_by_ωB97M-V_kJ_per_mol": -37.8}, "other_saddles_or_held_points": {"about": "These are the structures' own B3LYP-D4 energies, with no thermal terms, above the reactants' complex. None is on the paths above.", "list": [{"between": ["intermediate 1", "an adduct"], "is_a_saddle": true, "energy_kJ_per_mol": 45.9, "changing_bonds_ang": ["N–H 1.08", "O–H 1.07", "O–H 1.24", "O–H 1.44", "O–H 1.64", "O–H 1.20"]}, {"between": ["the products' complex", "an adduct"], "is_a_saddle": true, "energy_kJ_per_mol": 91.9, "changing_bonds_ang": ["Si–N 2.69"]}]}, "starts_in_the_search": 9382, "series": ["Si–NHSiH₃, with NH₂ or OH on the centre, in which what changes is the number of OH groups on the centre", "Si(NH₂)₂(OH)–NHSiH₃ with each etchant"], "structures_ang": {"the separate cluster": ["N -0.468 0.579 2.081", "Si -0.015 0.574 0.437", "N 1.290 1.677 0.331", "O -1.118 1.071 -0.710", "N 0.180 -1.072 -0.034", "Si -0.251 -1.839 -1.521", "H -0.494 1.441 2.620", "H -1.112 -0.114 2.453", "H 1.650 1.953 -0.581", "H 2.042 1.643 1.017", "H -1.260 2.024 -0.802", "H 0.674 -1.667 0.631", "H -1.722 -1.955 -1.709", "H 0.326 -3.207 -1.509", "H 0.279 -1.109 -2.703"], "the reactants' complex": ["N 2.504 1.501 1.200", "Si 1.369 0.510 0.451", "N 1.496 -1.247 1.022", "O 1.755 0.408 -1.121", "N -0.204 0.943 0.902", "Si -0.822 2.527 1.264", "Cl -2.821 -1.152 0.606", "O 0.030 -0.952 -2.584", "O -0.400 -2.723 -0.471", "O -2.284 0.453 -2.038", "H 3.439 1.635 0.823", "H 2.446 1.748 2.185", "H 1.309 -1.352 2.028", "H 0.823 -1.877 0.520", "H 1.130 -0.090 -1.733", "H -0.939 0.220 0.850", "H -0.430 3.516 0.228", "H -0.320 3.030 2.569", "H -2.298 2.429 1.320", "H -0.497 -3.686 -0.424", "H -2.542 -0.031 -1.217", "H -0.806 -0.432 -2.492", "H -0.106 -1.714 -1.978", "H -1.246 -2.343 -0.120", "H 2.434 -1.635 0.857", "H -3.022 0.315 -2.651"], "saddle 1": ["N -0.170 0.753 2.469", "Si 0.073 0.267 0.519", "N 1.517 1.483 0.610", "O 0.420 -1.234 0.902", "N -1.474 0.970 0.189", "Si -2.341 0.988 -1.308", "Cl 3.008 0.822 3.340", "O 0.417 0.105 -1.271", "O 0.295 -1.957 -2.526", "O 0.610 -3.306 -0.460", "H -0.877 0.139 2.882", "H 0.709 0.596 2.990", "H 2.133 1.424 -0.208", "H 2.114 1.311 1.455", "H 0.558 -2.427 0.138", "H -2.026 1.295 0.982", "H -1.691 1.834 -2.344", "H -3.683 1.559 -1.023", "H -2.530 -0.363 -1.899", "H -0.461 1.717 2.667", "H 0.330 -0.956 -1.974", "H 0.526 0.892 -1.827", "H -0.606 -2.084 -2.869", "H 1.204 2.460 0.669", "H 1.514 -3.646 -0.374", "H 0.431 -2.641 -1.729"], "intermediate 1": ["N -1.840 1.838 1.515", "Si -0.734 0.795 0.270", "N 0.330 -0.334 -0.980", "O -0.076 0.045 1.588", "N -0.047 2.248 -0.374", "Si 1.248 2.602 -1.468", "Cl -1.840 -2.775 -1.316", "O -2.148 0.189 -0.362", "O 0.508 -4.028 0.329", "O 1.844 -1.841 1.273", "H -2.400 1.208 2.098", "H -1.290 2.418 2.156", "H -0.048 -1.296 -0.974", "H 1.398 -2.665 0.948", "H 0.626 -0.643 1.474", "H -0.431 3.108 0.017", "H 0.978 2.088 -2.838", "H 2.532 1.989 -1.033", "H 1.401 4.074 -1.522", "H -2.504 2.460 1.042", "H -0.243 -3.674 -0.207", "H -2.131 -0.719 -0.742", "H 1.036 -4.547 -0.298", "H 1.328 -0.412 -0.757", "H 2.243 -2.085 2.122", "H 0.258 -0.042 -1.960"], "saddle 2": ["N 1.392 -0.443 -2.188", "Si 0.396 -0.760 -0.368", "N -0.815 0.338 -1.015", "O 1.767 -0.146 0.361", "N -0.440 -0.951 1.258", "Si -1.973 -1.737 1.510", "Cl 2.811 2.452 -1.047", "O 0.367 -2.394 -0.729", "O -0.303 1.528 2.199", "O -0.047 2.685 0.090", "H 2.251 -0.998 -2.245", "H 0.845 -0.664 -3.026", "H -1.745 0.283 -0.601", "H -0.924 0.408 -2.026", "H 2.257 0.570 -0.099", "H 0.246 -1.321 1.925", "H -1.946 -3.206 1.279", "H -2.425 -1.508 2.907", "H -2.966 -1.141 0.582", "H 1.690 0.540 -2.267", "H -0.424 0.536 1.868", "H 0.744 -2.691 -1.568", "H -0.149 2.174 1.215", "H -1.137 1.792 2.623", "H -0.382 1.895 -0.461", "H 0.910 2.760 -0.175"], "intermediate 2": ["N 2.453 -1.315 -0.180", "Si 0.665 -0.562 -0.460", "N 1.324 1.041 -0.575", "O 0.215 -1.171 1.012", "N -1.180 0.200 -0.754", "Si -2.580 -0.875 -0.379", "Cl -1.553 -0.643 -3.832", "O 0.508 -1.575 -1.756", "O 1.080 2.333 1.945", "O -0.805 0.570 2.819", "H 0.811 1.738 -1.114", "H 2.930 -0.911 0.632", "H 2.318 1.145 -0.777", "H -1.257 0.460 -1.752", "H -0.240 -0.575 1.661", "H -1.269 1.073 -0.219", "H -3.764 -0.366 -1.104", "H -2.807 -0.786 1.077", "H -2.254 -2.252 -0.787", "H 2.392 -2.323 -0.005", "H -0.165 -1.359 -2.450", "H -0.197 1.312 2.570", "H 0.799 3.242 1.757", "H 1.195 1.908 1.053", "H -1.696 0.888 2.606", "H 3.076 -1.199 -0.986"], "saddle 3": ["N -1.186 -0.310 0.988", "Si 0.331 0.433 0.472", "N 0.095 0.296 -1.412", "O 1.934 1.001 0.309", "N 1.134 -1.434 0.488", "Si 2.786 -1.637 -0.205", "Cl 1.156 0.342 3.116", "O -0.366 1.997 0.624", "O -2.722 2.379 -0.852", "O -3.079 -0.446 -1.041", "H -1.722 0.303 1.601", "H -2.406 -0.484 -0.298", "H 0.925 0.596 -1.935", "H -0.674 0.906 -1.714", "H 2.329 1.174 1.178", "H 1.175 -1.638 1.497", "H 2.821 -1.016 -1.542", "H 3.001 -3.099 -0.342", "H 3.776 -1.080 0.731", "H -1.132 -1.216 1.450", "H -2.963 1.437 -0.986", "H 0.265 2.713 0.470", "H -1.912 2.328 -0.295", "H -0.145 -0.644 -1.747", "H -3.904 -0.771 -0.652", "H 0.482 -2.128 0.100"], "intermediate 3": ["N -0.900 1.636 1.126", "Si 0.493 0.646 0.164", "N -0.023 -0.872 0.983", "O 1.090 2.118 -0.501", "N 2.133 -0.277 -0.585", "Si 1.913 -1.156 -2.141", "Cl 1.894 1.121 2.131", "O -0.473 0.316 -1.215", "O -2.595 -1.026 1.906", "O -3.134 -0.389 -0.799", "H -1.828 1.409 0.752", "H -0.782 2.649 1.047", "H 0.585 -1.150 1.752", "H -1.625 -0.981 1.616", "H 1.701 2.586 0.084", "H 2.858 0.441 -0.698", "H 1.570 -0.173 -3.185", "H 0.878 -2.188 -1.949", "H 3.208 -1.801 -2.467", "H -0.920 1.410 2.124", "H -3.090 -0.647 0.148", "H -0.445 1.012 -1.885", "H -2.748 -1.955 2.134", "H -0.059 -1.661 0.334", "H -2.201 -0.156 -1.009", "H 2.500 -0.912 0.132"], "saddle 4": ["N -1.143 1.614 0.756", "Si -0.235 0.105 0.650", "N -0.156 -0.082 -1.263", "O 1.342 0.738 0.589", "N 1.151 -2.042 0.487", "Si 0.242 -3.520 0.260", "Cl 0.069 -0.282 2.977", "O -1.497 -1.019 0.652", "O -1.111 2.856 -1.692", "O 1.682 2.902 -1.188", "H -0.679 2.335 1.310", "H 1.644 2.166 -0.539", "H 0.790 -0.287 -1.598", "H -0.453 0.774 -1.746", "H 1.733 0.883 1.463", "H 1.880 -1.872 -0.210", "H -0.640 -3.719 1.430", "H 1.121 -4.716 0.138", "H -0.541 -3.409 -0.992", "H -2.089 1.506 1.121", "H -1.661 3.653 -1.729", "H -1.780 -1.275 1.540", "H -1.240 2.471 -0.770", "H -0.766 -0.833 -1.599", "H 0.744 3.016 -1.449", "H 1.592 -1.962 1.405"], "the products' complex": ["N 0.492 -1.416 -1.506", "Si 0.315 0.252 -1.855", "N -1.568 0.224 -1.581", "O 0.096 0.841 -3.393", "N 0.380 -1.583 1.615", "Si 1.492 -0.664 2.580", "Cl 2.718 0.390 -2.163", "O 0.465 1.389 -0.643", "O -2.145 -0.342 1.240", "O -1.286 2.334 1.285", "H 1.359 -1.890 -1.739", "H -0.626 2.060 0.609", "H -1.979 1.151 -1.730", "H -1.830 -0.061 -0.614", "H 0.918 0.999 -3.882", "H 0.226 -2.548 1.914", "H 1.423 0.755 2.157", "H 2.914 -1.099 2.478", "H 1.077 -0.787 3.999", "H -0.308 -2.041 -1.598", "H -1.290 -0.801 1.452", "H 1.377 1.663 -0.465", "H -1.946 0.606 1.402", "H -2.051 -0.409 -2.227", "H -0.762 2.553 2.070", "H 0.536 -1.575 0.596"], "saddle 5": ["N -1.380 1.092 0.839", "Si 0.300 0.448 0.106", "N -0.093 -1.281 0.657", "O 0.581 1.979 -0.607", "N 1.861 -0.279 -0.890", "Si 2.980 0.944 -1.610", "Cl -1.006 -0.118 -1.924", "O 1.196 0.746 1.513", "O -2.264 -1.373 1.916", "O -3.537 -1.660 -0.430", "H -1.842 0.404 1.459", "H -2.056 1.342 0.112", "H 0.659 -1.634 1.257", "H -1.136 -1.383 1.310", "H 0.062 2.167 -1.401", "H 2.385 -0.893 -0.254", "H 2.318 1.586 -2.758", "H 4.153 0.172 -2.092", "H 3.413 1.881 -0.560", "H -1.209 1.940 1.387", "H -2.863 -1.235 -0.990", "H 1.512 1.655 1.603", "H -2.236 -2.034 2.622", "H -0.182 -1.942 -0.117", "H -3.134 -1.620 0.482", "H 1.519 -0.903 -1.631"], "intermediate 4": ["N 2.223 -1.581 -0.416", "Si 0.484 -0.690 -0.443", "N 1.428 0.978 -0.179", "O 0.207 -0.963 1.183", "N -1.122 0.376 -0.721", "Si -2.659 -0.560 -0.858", "Cl 0.968 -0.244 -2.831", "O -0.280 -2.119 -0.969", "O -1.462 2.248 1.446", "O 0.706 1.284 2.417", "H 1.068 1.749 -0.748", "H 2.853 -1.233 0.315", "H 2.429 0.931 -0.392", "H -1.013 0.946 -1.568", "H 0.403 -0.191 1.795", "H -1.237 1.065 0.060", "H -3.740 0.455 -0.819", "H -2.790 -1.459 0.301", "H -2.693 -1.257 -2.155", "H 2.074 -2.575 -0.219", "H -0.208 -2.280 -1.919", "H -0.630 1.923 1.946", "H -2.215 1.974 1.990", "H 1.329 1.257 0.839", "H 1.149 1.495 3.250", "H 2.729 -1.527 -1.306"], "saddle 6": ["N -1.146 1.486 1.048", "Si 0.375 0.702 0.122", "N 0.091 -0.927 0.980", "O 0.730 2.211 -0.610", "N 2.080 -0.033 -0.619", "Si 1.964 -0.879 -2.212", "Cl 1.669 1.341 2.027", "O -0.564 0.157 -1.206", "O -2.197 -0.968 2.018", "O -2.992 -1.149 -0.577", "H -1.680 0.799 1.609", "H -1.797 1.887 0.366", "H 0.797 -1.134 1.688", "H -1.012 -1.003 1.536", "H 1.260 2.808 -0.066", "H 2.726 0.760 -0.705", "H 1.461 0.076 -3.214", "H 1.106 -2.065 -2.039", "H 3.341 -1.301 -2.563", "H -0.865 2.245 1.673", "H -2.178 -0.710 -0.904", "H -0.716 0.832 -1.882", "H -2.250 -1.602 2.747", "H 0.107 -1.703 0.312", "H -2.840 -1.178 0.402", "H 2.528 -0.652 0.068"]}, "run_times": ["search by a learned potential (OrbMol-v2) plus a model of solvation (26 atoms): 590 s on 32 vCPUs (AMD EPYC).", "convergence of saddles, with the descents to their ends, by B3LYP-D4 in C-PCM water, in PySCF, 9 runs (26 atoms): 266 to 1,168 s each on 8 vCPUs (AMD EPYC, Intel Xeon).", "relaxation of the lowest candidates by B3LYP-D4 in C-PCM water, in PySCF, 6 runs (26 atoms): 329 to 458 s each on 8 vCPUs (AMD EPYC, Intel Xeon).", "vibrations by B3LYP-D4 in C-PCM water, in PySCF, 13 runs (15 to 26 atoms): 123 to 862 s each on 16 vCPUs (AMD EPYC, Intel Xeon).", "def2-TZVPD single points in PySCF, in four functionals in SMD water, and in ωB97M-V also in C-PCM and a vacuum, 19 runs (2 to 26 atoms): 9 to 922 s each on 4 vCPUs (AMD EPYC).", "search by a learned potential (OrbMol-v2) plus a model of solvation, 2 runs (11 to 15 atoms): 124 to 139 s each on 16 vCPUs (AMD EPYC).", "relaxation of the lowest candidates by B3LYP-D4 in C-PCM water, in PySCF, 5 runs (2 to 15 atoms): 16 to 324 s each on 4 vCPUs (AMD EPYC).", "vibrations by B3LYP-D4 in C-PCM water, in PySCF, 4 runs (2 to 11 atoms): 7 to 170 s each on 4 vCPUs (AMD EPYC).", "search by a learned potential (OrbMol-v2) plus a model of solvation, 3 runs (2 to 10 atoms): 9 to 99 s each on 4 vCPUs (AMD EPYC)."]}